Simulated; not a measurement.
{"formula": "Ni4In2N", "space_group": "I4/mmm", "property": "plasma frequency and Fermi velocity", "method": {"name": "r²SCAN", "program": "The DFT code and BoltzTraP2 26.3.1", "known_error": "In our tests on 28 metals, its plasma frequencies missed the measured ones by 13% in the median and were mostly too high, most of all in the magnets Fe and FeSn, at 1.7 and 2.6 times the measured."}, "notes": ["BoltzTraP2 interpolated the bands from 1368 irreducible k-points. The sums over the Fermi surface are at 300 K, without spin–orbit coupling. The plasma frequency is Drude's, unscreened. All electrons are taken to have one mean free path λ, which isn't calculated. Correlations that make electrons heavier are left out.", "These are the figures of the magnetic order that is given, and can change much with that order."], "caution": "The crystal's structure or ground state is in some doubt; see the notes after the results.", "values": {"plasma_frequency_eV": 3.71, "rms_fermi_velocity_1e5_m_per_s": 3.06, "resistivity_times_mean_free_path_1e-16_ohm_m2": 12.6, "lowest_plasma_frequency_eV": 2.29, "highest_plasma_frequency_eV": 4.24, "resistivity_times_mean_free_path_along_best_axis_1e-16_ohm_m2": 10.0, "resistivity_times_mean_free_path_along_worst_axis_1e-16_ohm_m2": 26.2}, "structure": {"cell": {"a": 3.755, "c": 13.329}, "sites": [["Ni", "4c", 0, 0.5, 0], ["Ni", "4e", 0, 0, 0.1372], ["In", "4e", 0, 0, 0.3343], ["N", "2a", 0, 0, 0]], "relaxed_in": "r²SCAN", "starting_structure": "a calculated one from the Alexandria database"}, "ground_state": {"method": "r²SCAN", "program": "dft", "energy_above_hull_meV_per_atom": 103, "magnetic_order": "ferromagnetic", "kind_of_order_is_decided_in_this_method": false}, "notes_on_the_results": {"notes": ["The plasma frequency is 4.24 eV in the ab plane and 2.29 along c, with a root mean square of 3.71.", "The resistivity times λ is 10.0 × 10⁻¹⁶ Ω m² in the ab plane and 26.2 along c, with a harmonic mean of 12.6.", "The mean plasma frequency is 2.65 eV for the majority spin and 2.59 eV for the minority spin, which add in squares. In these sums the two spins have 0.37 and 0.38 states per eV and atom, with root-mean-square velocities of 3.12 and 3.00 × 10⁵ m/s. With one relaxation time, the current's spin polarisation is 2%, in favour of the majority spin.", "The remaining notes are on the crystal's structure and ground state.", "The magnetic order is undecided, since the lowest states are too close to rank with confidence. DFT often gives a metal weak moments that the real one lacks, so this one's may not be real."]}, "run_times": {"this_property": ["r²SCAN single point with band energies, 8 runs (7 atoms, 1,125 k-points, spin-polarised): from 14 s (bands at 212 k-points) to 35 s (bands at 684 k-points) on 16 vCPUs, summing to 3.0 min.", "BoltzTraP2, band interpolation and Boltzmann transport, 4 runs (7 atoms, 10 bands): from 6 s (87 irreducible k-points) to 19 s (1,368 irreducible k-points) on 4 vCPUs (AMD EPYC), summing to 38 s.", "Together these used 51 vCPU-minutes."]}}